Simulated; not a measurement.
{"material": "Pm-3m NdCd(110) on C2/m Nb₂Se(100)", "family": "joints between two conductors", "design": {"substrate": "Nb2Se", "film": "NdCd", "fit": 1}, "method": "One abrupt interface between two stoichiometric slabs in vacuum, at 0 K, with the film strained to the substrate. Indices are on the axes of each space group's standard setting. Each crystal was relaxed beforehand in r²SCAN+rVV10 in VASP. The learned potential PET-MAD ranked its faces and endings, and with D3 chose the arrangement, and but for magnetic metals and some other magnets set the film's thinning and inner displacements and each slab's far face, which DFT holds as they are. r²SCAN+rVV10 in our DFT code (PAW, 480 eV, dipole correction) relaxed up to 6 Å on each side of the interface, and the same atoms of each slab alone, for up to three pairs of endings. The values are those of the pair with the highest work of separation less the cost of its two cuts, which is the potential's less what the bare slabs gain in DFT.", "check_against_measurements": {"summary": "The works were compared with published values for 30 pairs. The 6 pairs of solid elements, whose values rest on estimated surface energies, were 0.27 J/m² off (root mean square), but the 24 of a metal on a carbide, nitride or boride, mostly measured as liquid drops and then raised by 28% (the median by which the solid metals' calculated surface energies exceed their liquids' measured surface tensions), were 1.3 J/m² too high on average, and their differences hardly beat predicting none (1.15 against 1.26 J/m²). The work functions of 41 faces, nearly all of elements, were 0.31 eV off, and 0.11 eV too low on average. Works between other compounds, and the distance, are unchecked. About a fifth of the library was added after this comparison: most of its magnets, ordered alloys and semimetals, every crystal of over 24 atoms, and those with Pr, Nd or a noble gas.", "properties": {"work of separation": {"bar": "missed, with an error in a change of 1.18 J/m², against a bar of 0.45 and 1.44 for predicting no change", "least_change_taken_as_resolved": "1.45 J/m²"}, "contact potential": {"bar": "missed, with an error in a change of 0.41 eV, against a bar of 0.30 and 0.82 for predicting no change", "least_change_taken_as_resolved": "0.45 eV"}}}, "warnings": ["The 4f electrons of Nd are held in the core, as for a trivalent atom, by pslibrary's PAW files with an added f projector that was set by agreement with VASP.", "Nothing tests how far the two crystals would react in time, or whether this interface could be grown. Other faces, endings or oxygen contents can give very different values."], "substrate": {"formula": "Nb2Se", "space_group": "C2/m", "lattice_lengths_A": [13.995, 3.426, 9.312], "face": "(100)", "cells_in_the_ending": 1, "outer_planes_before_relaxing": "Nb₂Se, Se at 0.9 Å, Nb at 2.0 Å, Nb₂ at 2.4 Å", "on_the_relaxed_bare_face": "each element's outermost atom lies at a depth of 0.0 Å for Se and 0.2 Å for Nb", "bare_work_function_eV": 4.01}, "film": {"formula": "NdCd", "space_group": "Pm-3m", "lattice_lengths_A": [3.823, 3.823, 3.823], "face": "(110)", "cells_in_the_ending": 1, "outer_planes_before_relaxing": "NdCd, NdCd at 2.7 Å", "on_the_relaxed_bare_face": "each element's outermost atom lies at a depth of 0.0 Å for Cd and 0.2 Å for Nd", "note": "The lattice lengths are the unstrained crystal's, and the bare levels the strained film's.", "bare_work_function_eV": 3.56}, "fit": "3 cells of NdCd(110) on 2 of Nb₂Se(100), with [1-11] along [010], in 63.8 Å² and 78 atoms; the film is strained by +3.5% and −0.6% in the plane and −1.2% along its normal", "values": {"work_of_separation_J_per_m2": 1.92, "shortest_distance_across_A": 2.93, "contact_potential_eV": -0.45}, "standard_errors": {}, "definitions": {"work_of_separation_J_per_m2": "The energy to part the interface into two relaxed slabs, with the film still strained.", "shortest_distance_across_A": "The shortest distance between an atom of the substrate and one of the film.", "contact_potential_eV": "The film's work function less the substrate's, on the bare faces that join."}, "search": ["the learned potential PET-MAD, with D3's dispersion, relaxed 32 placings, and has a work of separation of 2.13 J/m² for this one", "Nb₂Se ends, before relaxing and in one cell of its face, in Nb₂Se, Se at 0.9 Å, Nb at 2.0 Å, Nb₂ at 2.4 Å", "NdCd ends, before relaxing and in one cell of its face, in NdCd, NdCd at 2.7 Å", "the potential has no spin, and was given La in place of Nd"], "other_endings": [], "bonding": "shortest distance across 2.93 Å (Nd–Se, the film's atom first); contacts within 1.17 times their covalent radii and 0.7 Å of both atoms' shortest: Nd–Se 7.8 per nm² at 2.93–3.32 Å, Cd–Nb 7.8 per nm² at 2.99–3.41 Å, Nd–Nb 7.8 per nm² at 3.12–3.73 Å", "structure": {"cell_A": [[6.853, 0.0, 0.0], [0.0, 9.312, 0.0], [0.0, 0.0, 38.4]], "symbols": "Se Nb Nb Se Nb Nb Nb Nb Se Nb Nb Se Se Nb Nb Se Nb Nb Nb Nb Se Nb Nb Se Se Nb Nb Se Nb Nb Nb Nb Se Nb Nb Se Se Nb Nb Se Nb Nb Nb Nb Se Nb Nb Se Nd Cd Nd Cd Nd Cd Nd Cd Nd Cd Nd Cd Nd Cd Nd Cd Nd Cd Nd Cd Nd Cd Nd Cd Nd Cd Nd Cd Nd Cd", "substrate_atoms": 48, "positions_from_the_learned_potential_A": [[1.71, 2.31, 6.55], [6.85, 4.33, 6.7], [1.72, 6.53, 7.05], [6.85, 8.54, 7.41], [0.0, 1.6, 8.53], [1.71, 3.94, 8.9], [3.43, 6.26, 9.2], [1.71, 8.63, 9.49], [1.71, 1.71, 10.54], [0.0, 3.66, 11.32], [1.71, 5.97, 11.35], [3.43, 7.96, 11.47], [3.43, 1.97, 13.58], [1.71, 3.96, 13.71], [3.43, 6.27, 13.73], [1.72, 8.22, 14.54], [1.75, 1.33, 15.56], [6.85, 3.66, 15.9], [1.71, 5.95, 16.15], [3.48, 8.32, 16.5], [3.43, 1.4, 17.69], [1.66, 3.33, 18.14], [3.41, 5.61, 18.39], [1.75, 7.65, 18.38], [5.14, 2.31, 6.55], [3.42, 4.33, 6.7], [5.14, 6.53, 7.05], [3.43, 8.54, 7.41], [3.43, 1.6, 8.53], [5.14, 3.94, 8.9], [0.0, 6.26, 9.2], [5.14, 8.63, 9.49], [5.14, 1.71, 10.54], [3.43, 3.66, 11.32], [5.14, 5.97, 11.35], [6.85, 7.96, 11.47], [6.85, 1.97, 13.58], [5.14, 3.96, 13.71], [6.85, 6.27, 13.73], [5.14, 8.22, 14.48], [5.1, 1.32, 15.56], [3.43, 3.65, 15.88], [5.14, 5.97, 16.14], [6.81, 8.27, 16.51], [6.84, 1.36, 17.57], [5.17, 3.36, 18.12], [0.03, 5.64, 18.41], [5.12, 7.63, 18.55], [2.57, 2.88, 31.85], [6.0, 2.88, 31.65], [4.84, 1.33, 28.95], [3.71, 4.45, 29.18], [2.56, 2.9, 26.25], [5.99, 2.9, 26.25], [4.89, 1.52, 23.36], [3.34, 4.52, 23.57], [3.3, 2.68, 20.74], [6.78, 3.14, 20.65], [4.86, 5.99, 31.85], [1.43, 5.99, 31.65], [0.28, 4.44, 28.95], [6.0, 7.55, 29.18], [4.85, 6.0, 26.25], [1.42, 6.0, 26.25], [0.05, 4.53, 23.61], [5.79, 7.8, 23.54], [5.07, 5.83, 21.14], [1.7, 5.63, 20.95], [0.29, 9.09, 31.85], [3.72, 9.09, 31.65], [2.56, 7.54, 28.95], [1.43, 1.34, 29.18], [0.28, 9.1, 26.25], [3.71, 9.1, 26.25], [2.27, 7.68, 23.58], [1.41, 1.53, 23.28], [0.18, 9.25, 20.27], [3.59, 8.78, 20.98]], "relaxed_positions_A": [[1.71, 2.31, 6.55], [6.85, 4.33, 6.7], [1.72, 6.53, 7.05], [6.85, 8.54, 7.41], [0.0, 1.6, 8.53], [1.71, 3.94, 8.9], [3.43, 6.26, 9.2], [1.71, 8.63, 9.49], [1.71, 1.71, 10.54], [0.0, 3.66, 11.32], [1.71, 5.97, 11.35], [3.43, 7.96, 11.47], [3.43, 1.97, 13.58], [1.71, 3.96, 13.71], [3.43, 6.27, 13.73], [1.71, 8.23, 14.52], [1.72, 1.34, 15.59], [6.85, 3.68, 15.9], [1.71, 5.96, 16.14], [3.47, 8.33, 16.5], [3.42, 1.41, 17.7], [1.64, 3.37, 18.11], [3.39, 5.63, 18.36], [1.74, 7.68, 18.42], [5.14, 2.31, 6.55], [3.42, 4.33, 6.7], [5.14, 6.53, 7.05], [3.43, 8.54, 7.41], [3.43, 1.6, 8.53], [5.14, 3.94, 8.9], [0.0, 6.26, 9.2], [5.14, 8.63, 9.49], [5.14, 1.71, 10.54], [3.43, 3.66, 11.32], [5.14, 5.97, 11.35], [6.85, 7.96, 11.47], [6.85, 1.97, 13.58], [5.14, 3.96, 13.71], [6.85, 6.27, 13.73], [5.14, 8.24, 14.47], [5.13, 1.32, 15.59], [3.42, 3.67, 15.9], [5.14, 5.97, 16.13], [6.81, 8.3, 16.51], [6.84, 1.38, 17.64], [5.16, 3.41, 18.1], [0.04, 5.65, 18.41], [5.12, 7.63, 18.56], [2.68, 2.8, 31.74], [6.11, 2.8, 31.54], [4.95, 1.25, 28.85], [3.82, 4.37, 29.08], [2.67, 2.81, 26.14], [6.1, 2.81, 26.14], [5.05, 1.39, 23.38], [3.53, 4.45, 23.55], [3.22, 2.76, 20.73], [6.68, 3.1, 20.66], [4.97, 5.91, 31.74], [1.54, 5.91, 31.54], [0.39, 4.35, 28.85], [6.11, 7.47, 29.08], [4.96, 5.92, 26.14], [1.53, 5.92, 26.14], [0.26, 4.43, 23.58], [5.94, 7.64, 23.52], [5.05, 5.85, 21.04], [1.68, 5.66, 20.92], [0.4, 9.01, 31.74], [3.83, 9.01, 31.54], [2.67, 7.46, 28.85], [1.54, 1.26, 29.08], [0.39, 9.02, 26.14], [3.82, 9.02, 26.14], [2.46, 7.55, 23.51], [1.56, 1.42, 23.28], [0.22, 9.16, 20.43], [3.67, 8.88, 20.99]], "largest_force_eV_per_A": 0.039}, "run_times": ["structure search with the learned potential PET-MAD and D3 (78 atoms): 91 s on 16 vCPUs (Intel Xeon).", "r²SCAN+rVV10 relaxation of a slab in our DFT code, 3 runs (30 to 78 atoms): 40 to 248 s each on 16 vCPUs (Intel Xeon).", "r²SCAN+rVV10 single point of a slab in our DFT code, 3 runs (30 to 78 atoms): 64 to 235 s each on 16 vCPUs (Intel Xeon)."]}